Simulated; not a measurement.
{"property": "core-level binding energies and their shifts (XPS)", "surface": "Mo(110), with half a layer of O in threefold hollows (2×1)", "species": "Hhfac (hexafluoroacetylacetone (enol)), after a reaction on the surface. It is split into C5HF6O2 (bonded to the surface's Mo) and H (bonded to the surface's O). Within the adsorbate 1 O–H bond opened.", "structure_from": "r²SCAN+rVV10 in our DFT code relaxed it, after a search with a learned potential. That search was for the whole adsorbate and met this product on the way, so other products may lie lower, and the barrier to it wasn't calculated. In that functional it lies at -2.09 eV from the clean slab and the free adsorbate.", "series": ["Core levels of the products of the adsorption of the β-diketones on Mo(110), with half a layer of O in threefold hollows (2×1), changing the end groups", "Core levels of the products of the adsorption of Hhfac on metals with adsorbed O, changing the metal, with its usual cover of O", "Core levels of the products of the adsorption of Hhfac on the metals, nitrides and oxides that meet in selective deposition, changing the surface"], "slab": "The slab was cut from the bulk crystal, with 4 atomic layers. The lowest 2 are held at the bulk's places. Here its cell has 64 Mo, 10 O, 5 C, 6 F and 2 H in all, on 1.12 nm², which makes 0.89 of the added species per nm². The pattern of O is borrowed from W(110).", "definition": "A binding energy is the energy that takes one electron out of that atom's core shell, with the other electrons relaxed and the nuclei held, as in the main line of an X-ray photoelectron spectrum (XPS). It counts from the Fermi level. For a shift from a gas, the clean face's work function is added. A shift is this line less the other, so that a positive one is a higher binding energy. Its initial-state part is the change in the depth of the shell's Kohn–Sham level without a hole, and its final-state part is the rest, which is negative where the hole is better screened. Satellites, multiplets and vibrations are left out.", "method": "Plane-wave PAW DFT in VASP 6.6.1, in r²SCAN, RPBE and PBEsol, all on that one structure, with a cutoff of 450 eV, real-space projectors, Gaussian smearing of 0.15 eV, a Γ-centred 3×3 mesh, and the Coulomb kernel cut off across the vacuum. The PAW files are Mo_sv, O, C, F and H. Each energy is the difference of two self-consistent total energies, with and without the hole (ΔSCF). The hole is spherical and has no spin, and the rest of the core is frozen. The runs have no spin. The electron goes to the Fermi level. Our own classical correction, for a charge and its mirror image with the calculated dipole, takes out the repulsion of the hole's periodic images. Charges are Bader's, from critic2, and count the hole's own. They're only a rough guide to a shift, since a hole makes its atom's basin swell, and the border between two atoms of one element moves easily. So a species' gain of Bader electrons overstates what the hole draws from the slab, most of all where its atom is bonded to the surface. A bond here is a distance within about 0.4 Å of the sum of two covalent radii.", "scale": "The calculation gives only differences, so each functional is made to match one measured line of each element, which no shift depends on: O 1s at 539.9 eV in H2O gas (as given by Ozaki et al., 2016); F 1s at 694.31 eV in HF gas (as given by Beach, 1985); C 1s at 290.84 eV in CH4 gas (as given by Wang and Chong, 2025); Mo 3d5/2 at 227.9 eV from the Fermi level in molybdenum (as given by the X-Ray Data Booklet).", "known_errors": "Our lab check was on faces of metals, clean and with atoms or small molecules. r²SCAN missed 19 measured shifts of the substrate's own top atoms by 0.07 eV on average, or 20% of their mean size (RPBE by 0.06 eV and PBEsol by 0.06 eV), and by 0.1 at most, and had the right sign in 15 of the 15 of 0.2 eV or more. It missed 34 binding energies by 0.20 eV on average, or 0.05% (RPBE by 0.26 eV and PBEsol by 0.27 eV), and by 0.7 at most. In a change of those from one species or surface to another it missed by 0.29 eV, or 23% of the changes' mean size. That met our own marks. It had no case like this one, with such a species on this sort of substrate, so these values' errors may be larger. On the molecules by which we chose the PAW files, r²SCAN's shifts differed on average from those of all-electron PySCF, whose whole core relaxes, by 0.03 eV for O (2%; 8 molecules; 0.05 eV in the final-state part alone), 0.03 eV for F (3%; 8 molecules; 0.01 eV in the final-state part alone), 0.05 eV for C (1%; 10 molecules; 0.03 eV in the final-state part alone) and 0.17 eV for Mo (3%; 4 molecules; 0.04 eV in the final-state part alone). In tests on Al, Cu or Ru, a line moved by 0.02 eV on average and 0.07 at most with the holes twice as far apart, at the same coverage (6 holes, in PBEsol); by 0.01 eV on average and 0.02 at most with a finer k-mesh (6 holes, in PBEsol); by 0.04 eV on average and 0.14 at most with a cutoff of 600 eV and exact projectors (6 holes, in r²SCAN). At the top of a tall species the holes' distance moved one by 0.11 eV. No thicker slab of a metal was tested. No shift of a surface species from a free molecule was checked against measurements, and such a one also has the error of the face's vacuum level. The lines are for this coverage, and include the field of the species in the other cells. In three PBEsol tests outside metals, a quarter of the coverage moved a line by 0.14 to 0.37 eV, or 14 to 27% of the species' change to the vacuum level. A line also depends on its structure: bonds 0.02 Å shorter moved one molecule's Hf 4f by 0.22 eV.", "substrate": {"about": "Its own lines are of a hole in a supercell of 64 atoms of the bulk crystal, at the slab's calculated lattice. The scales' crystals have lattices of their own, so even a pure metal's line can differ a little from the one that sets its scale.", "binding_energy_eV": {"Mo 3d5/2": {"r²SCAN": 227.9, "RPBE": 227.9, "PBEsol": 227.9}}, "clean_face's_work_function_eV": {"r²SCAN": 5.09, "RPBE": 4.9, "PBEsol": 5.16}, "work_function_with_the_species_in_r²SCAN_eV": 5.05}, "lines": [{"line": "O 1s", "atom": "O1", "which_is": "O in C5HF6O2, bonded to C, and to 3 Mo of the surface", "atoms_like_it_with_itself": 2, "bond_lengths_ang": {"C": [1.35], "surface Mo": [2.13, 2.29, 2.34]}, "height_over_the_clean_face's_outermost_heavy_atom_ang": 0.4, "binding_energy_eV": {"r²SCAN": 532.08, "RPBE": 532.07, "PBEsol": 532.3}, "shifts": [{"from": "free Hhfac's O bonded to C", "eV": {"PBEsol": -1.49}, "initial-state_part_in_r²SCAN_eV": 1.46, "final-state_part_in_r²SCAN_eV": -3.19}], "in_r²SCAN": {"bader_charge_without_and_with_the_hole_e": [-1.21, -0.78], "species'_gain_of_bader_electrons_with_the_hole": 0.78, "range_of_the_like_atoms'_initial-state_shifts_from_this_one_eV": [0.0, 0.09], "correction_for_the_hole's_images_already_included_eV": 0.0}}, {"line": "F 1s", "atom": "F2", "which_is": "F in C5HF6O2, bonded to C", "atoms_like_it_with_itself": 6, "bond_lengths_ang": {"C": [1.35]}, "height_over_the_clean_face's_outermost_heavy_atom_ang": 1.9, "binding_energy_eV": {"r²SCAN": 686.95, "RPBE": 686.89, "PBEsol": 686.93}, "shifts": [{"from": "free Hhfac's F bonded to C (the mean of 6 such atoms, at 694.49 eV in r²SCAN, which lie from 694.41 to 694.63)", "eV": {"r²SCAN": -2.45, "RPBE": -2.46, "PBEsol": -2.37}, "initial-state_part_in_r²SCAN_eV": -0.14, "final-state_part_in_r²SCAN_eV": -2.31}], "in_r²SCAN": {"bader_charge_without_and_with_the_hole_e": [-0.68, 0.04], "species'_gain_of_bader_electrons_with_the_hole": 0.59, "range_of_the_like_atoms'_initial-state_shifts_from_this_one_eV": [-0.23, 0.09], "correction_for_the_hole's_images_already_included_eV": -0.05}}, {"line": "C 1s", "atom": "C3", "which_is": "C in C5HF6O2, bonded to O and 2 C", "atoms_like_it_with_itself": 2, "bond_lengths_ang": {"O": [1.35], "C": [1.38, 1.5]}, "height_over_the_clean_face's_outermost_heavy_atom_ang": 1.8, "binding_energy_eV": {"r²SCAN": 284.72, "RPBE": 284.7, "PBEsol": 284.89}, "shifts": [{"from": "free Hhfac's C bonded to O and 2 C (the mean of 2 such atoms, at 294.40 eV in r²SCAN, which lie from 294.33 to 294.47)", "eV": {"r²SCAN": -4.58, "RPBE": -4.45, "PBEsol": -4.27}, "initial-state_part_in_r²SCAN_eV": -0.82, "final-state_part_in_r²SCAN_eV": -3.76}], "in_r²SCAN": {"bader_charge_without_and_with_the_hole_e": [0.53, -0.55], "species'_gain_of_bader_electrons_with_the_hole": 0.86, "correction_for_the_hole's_images_already_included_eV": -0.01}}, {"line": "C 1s", "atom": "C4", "which_is": "C in C5HF6O2, bonded to 3 F and C", "atoms_like_it_with_itself": 2, "bond_lengths_ang": {"F": [1.34, 1.35, 1.35], "C": [1.5]}, "height_over_the_clean_face's_outermost_heavy_atom_ang": 2.5, "binding_energy_eV": {"r²SCAN": 291.19, "RPBE": 290.96, "PBEsol": 291.03}, "shifts": [{"from": "free Hhfac's C bonded to 3 F and C (the mean of 2 such atoms, at 298.93 eV in r²SCAN, which lie from 298.76 to 299.11)", "eV": {"r²SCAN": -2.64, "RPBE": -2.64, "PBEsol": -2.54}, "initial-state_part_in_r²SCAN_eV": -0.13, "final-state_part_in_r²SCAN_eV": -2.51}], "in_r²SCAN": {"bader_charge_without_and_with_the_hole_e": [1.8, 0.76], "species'_gain_of_bader_electrons_with_the_hole": 0.74, "correction_for_the_hole's_images_already_included_eV": -0.05}}, {"line": "C 1s", "atom": "C5", "which_is": "C in C5HF6O2, bonded to H and 2 C", "atoms_like_it_with_itself": 1, "bond_lengths_ang": {"H": [1.08], "C": [1.38, 1.38]}, "height_over_the_clean_face's_outermost_heavy_atom_ang": 2.4, "binding_energy_eV": {"r²SCAN": 284.17, "RPBE": 284.14, "PBEsol": 284.25}, "shifts": [{"from": "free Hhfac's C bonded to H and 2 C", "eV": {"r²SCAN": -2.52, "RPBE": -2.54, "PBEsol": -2.41}, "initial-state_part_in_r²SCAN_eV": 0.23, "final-state_part_in_r²SCAN_eV": -2.75}], "in_r²SCAN": {"bader_charge_without_and_with_the_hole_e": [0.07, -1.25], "species'_gain_of_bader_electrons_with_the_hole": 0.8, "correction_for_the_hole's_images_already_included_eV": -0.02}}, {"line": "Mo 3d5/2", "atom": "Mo6", "which_is": "surface Mo bonded to O and 10 Mo, and to 2 O of the species", "atoms_like_it_with_itself": 1, "bond_lengths_ang": {"O": [2.23], "Mo": "2.60 to 3.22", "species O": [2.13, 2.23]}, "height_over_the_clean_face's_outermost_heavy_atom_ang": -1.1, "binding_energy_eV": {"r²SCAN": 228.29, "RPBE": 228.25, "PBEsol": 228.26}, "shifts": [{"from": "the substrate's own line", "eV": {"r²SCAN": 0.39, "RPBE": 0.35, "PBEsol": 0.37}, "initial-state_part_in_r²SCAN_eV": 0.56, "final-state_part_in_r²SCAN_eV": -0.17}], "in_r²SCAN": {"bader_charge_without_and_with_the_hole_e": [0.64, 0.21], "correction_for_the_hole's_images_already_included_eV": 0.0}}, {"line": "O 1s", "atom": "O7", "which_is": "surface O bonded to H and 3 Mo", "atoms_like_it_with_itself": 1, "bond_lengths_ang": {"H": [0.97], "Mo": [2.11, 2.17, 2.23]}, "height_over_the_clean_face's_outermost_heavy_atom_ang": 0.2, "binding_energy_eV": {"r²SCAN": 532.32, "RPBE": 532.3, "PBEsol": 532.46}, "in_r²SCAN": {"bader_charge_without_and_with_the_hole_e": [-1.28, null], "correction_for_the_hole's_images_already_included_eV": 0.0}}, {"line": "Mo 3d5/2", "atom": "Mo8", "which_is": "surface Mo bonded to O and 10 Mo, and to O of the species", "atoms_like_it_with_itself": 2, "bond_lengths_ang": {"O": [2.07], "Mo": "2.61 to 3.17", "species O": [2.29]}, "height_over_the_clean_face's_outermost_heavy_atom_ang": -1.2, "binding_energy_eV": {"r²SCAN": 228.14, "RPBE": 228.09, "PBEsol": 228.09}, "shifts": [{"from": "the substrate's own line", "eV": {"r²SCAN": 0.24, "RPBE": 0.19, "PBEsol": 0.2}, "initial-state_part_in_r²SCAN_eV": 0.4, "final-state_part_in_r²SCAN_eV": -0.16}], "in_r²SCAN": {"bader_charge_without_and_with_the_hole_e": [0.51, 0.07], "range_of_the_like_atoms'_initial-state_shifts_from_this_one_eV": [0.0, 0.09], "correction_for_the_hole's_images_already_included_eV": 0.0}}, {"line": "Mo 3d5/2", "atom": "Mo9", "which_is": "surface Mo bonded to 2 O and 10 Mo, and to O of the species", "atoms_like_it_with_itself": 2, "bond_lengths_ang": {"O": [2.04, 2.07], "Mo": "2.60 to 3.16", "species O": [2.34]}, "height_over_the_clean_face's_outermost_heavy_atom_ang": -1.1, "binding_energy_eV": {"r²SCAN": 228.28, "RPBE": 228.24, "PBEsol": 228.24}, "shifts": [{"from": "the substrate's own line", "eV": {"r²SCAN": 0.39, "RPBE": 0.34, "PBEsol": 0.34}, "initial-state_part_in_r²SCAN_eV": 0.5, "final-state_part_in_r²SCAN_eV": -0.11}], "in_r²SCAN": {"bader_charge_without_and_with_the_hole_e": [0.77, 0.3], "correction_for_the_hole's_images_already_included_eV": 0.0}}], "agreement_of_the_functionals": {"shifts_whose_sign_they_agree_on": 8, "shifts_whose_sign_they_disagree_on": 0, "their_mean_span": "0.13 eV, or 7% of the shifts' mean size"}, "clean_face's_top_atoms'_binding_energies_in_r²SCAN_eV": ["O bonded to 3 Mo, 0.0 Å deep: 530.12", "Mo bonded to 2 O and 10 Mo, 1.1 Å deep: 228.29", "Mo bonded to O and 10 Mo, 1.2 Å deep: 228.05", "Mo bonded to 14 Mo, 3.4 Å deep: 228.01"], "structure": {"about": "In Å, with z along the outward normal. The atoms with lines are numbered, and the rest of the species and the slab's nearest atoms follow.", "cell_ang": [[10.891, 0.0, 0.0], [-3.63, 10.268, 0.0], [0.0, 0.0, 22.0]], "atoms": ["O1 0.00 0.00 0.00", "F2 2.41 -4.33 1.52", "C3 0.09 -0.17 1.33", "C4 1.36 -3.70 2.08", "C5 0.54 -1.32 1.94", "Mo6 1.16 -0.96 -1.51", "O7 2.75 -0.08 -0.22", "Mo8 0.28 1.63 -1.59", "Mo9 -1.45 -0.96 -1.57", "O 0.97 -2.62 -0.03", "C 0.99 -2.47 1.31", "C -0.30 1.04 2.14", "F -0.73 0.70 3.36", "F -1.27 1.75 1.53", "F 0.75 1.89 2.31", "F 0.35 -4.60 2.11", "F 1.68 -3.41 3.35", "H 0.54 -1.33 3.02", "H 2.70 -0.08 0.75", "O -2.86 -0.02 -0.45", "O 1.76 2.50 -0.43", "O -1.91 -2.61 -0.41", "Mo 4.08 -1.01 -1.55", "Mo 2.18 -3.52 -1.54", "Mo 3.15 1.57 -1.57", "Mo -0.51 -3.54 -1.55", "Mo -2.33 1.61 -1.57", "Mo -0.50 0.32 -3.80", "Mo -2.32 -2.26 -3.78", "O 3.65 -2.62 -0.40", "Mo 0.41 -2.25 -3.78", "Mo 1.32 2.89 -3.77", "Mo -0.59 4.23 -1.60", "Mo 2.22 0.33 -3.73", "Mo -4.26 -0.88 -1.62", "O -0.99 -5.20 -0.42", "O 0.85 5.06 -0.44", "Mo -1.41 2.90 -3.81", "Mo -3.30 -3.43 -1.63", "Mo -3.22 0.32 -3.77", "Mo 2.26 4.11 -1.56", "Mo 3.11 -2.24 -3.72"]}, "run_times": ["the ground state of a slab in VASP, in PBEsol and then RPBE and then r²SCAN (87 atoms): 5,797 s on 16 vCPUs (AMD EPYC).", "a core hole of a slab in VASP, in PBEsol and then RPBE and then r²SCAN, 9 runs (87 atoms): 2,570 to 4,271 s each on 16 vCPUs (AMD EPYC, Intel Xeon)."]}